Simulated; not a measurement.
{"formula": "Hf3Si", "space_group": "I4/mmm", "property": "surface energy and work function", "of": {"face": "(1 1 2)", "termination": "Hf3Si, with Hf3Si at 2.46 Å beneath it as cut"}, "method": {"name": "r²SCAN on a slab", "program": "dft", "known_error": "In our r²SCAN tests, work functions were 0.2 eV too low on average and up to 0.7 (37 faces of 16 crystals), and five elements' mean surface energies within 21% of measurement; compounds' are untested."}, "notes": ["The surface stress is rough: in our test on one face of a metal, it went from 0.8 to 1.9 N/m with the mesh and the thickness.", "The cut breaks 18.9 Hf–Hf (2.92 to 3.08 Å) and 18.9 Hf–Si (2.92 to 3.08 Å) bonds per nm², for the two new faces together.", "The slab is bare and stoichiometric. A learned potential (PET-OMat) chose its cut and starting positions, from which r²SCAN relaxed it. A reconstruction may have been missed, and no other thickness was tried.", "The values leave out spin–orbit coupling."], "caution": "The crystal's structure or ground state is in some doubt; see the notes after the results.", "structure": {"cell": {"a": 4.135, "c": 9.158}, "sites": [["Hf", "2a", 0, 0, 0], ["Hf", "4d", 0, 0.5, 0.25], ["Si", "2b", 0, 0, 0.5]], "relaxed_in": "r²SCAN", "starting_structure": "a guess, made by putting other elements into a known structure and scaling its cell", "slab": {"atoms": 24, "thickness_A": 14.8, "surface_cell": {"a": 5.43, "b": 5.85, "gamma": 90.0}}}, "values": {"surface_energy_J_per_m2": 1.75, "work_function_eV": 4.05, "tensile_surface_stress_averaged_over_directions_N_per_m": 2.2, "outer_atoms_move_out_from_slab_middle_A": {"Si": -0.03, "Hf": -0.08}}, "ground_state": {"method": "r²SCAN", "program": "dft", "energy_above_hull_meV_per_atom": 323, "magnetic_order": "none"}, "notes_on_the_results": {"notes": ["The remaining notes are on the crystal's structure and ground state.", "Another structure of this formula, one built by analogy with a form of Hf₃Ge, in space group P4_2/n, lies 284 meV per atom below the crystal."]}, "run_times": {"this_property": ["The learned potential PET-OMat, first guess at the structure, which DFT may not use (4 atoms): 9 s on 4 vCPUs (AMD EPYC).", "The learned potential PET-OMat, screening and relaxations of candidate slabs, 3 runs (at most 112 atoms): from 19 s (1 face) to 3.2 min (13 faces) on 16 vCPUs, summing to 4.1 min.", "r²SCAN relaxation in a fixed cell, 5 runs (cell with vacuum): from 17 s (12 atoms, 81 k-points, 5 steps) to 3.1 min (32 atoms, 35 k-points, 8 steps) on 16 vCPUs (AMD EPYC), summing to 6.4 min.", "r²SCAN single point, 4 runs: from 36 s (4 atoms, 2,940 k-points) to 67 s (4 atoms, 2,700 k-points) on 4 vCPUs (AMD EPYC), summing to 3.4 min.", "r²SCAN single point, 5 runs: from 26 s (8 atoms, 1,260 k-points) to 3.7 min (32 atoms, 70 k-points, cell with vacuum) on 16 vCPUs, summing to 7.6 min.", "Together these used 5.1 vCPU-hours.", "These runs were for 5 cuts of its faces together."]}}